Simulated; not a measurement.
{"formula": "HfTi6Mn2", "space_group": "C2/m", "property": "relaxed structure and formation energy", "method": {"name": "r²SCAN", "program": "dft", "known_error": "On alloys and other crystals with few anions or none in our tests, it missed measured formation enthalpies by 0.05 eV per atom and volumes by 1.5% on average. Its competing phases and elements may have used any of our builds. Put on one zero, their energies agreed within 0.13 meV per atom in nine of ten, but about one magnetic run in fifty ended in another state."}, "notes": ["A learned potential took the relaxation's first steps, and DFT finished it. No distortion of lower symmetry was looked for, except any that an order of spins or orbitals brings, so the crystal may be unstable against one.", "The values with spin–orbit coupling rest on a further run, with no atom moved. All the others leave it out.", "The hull is built from a list of measured and predicted phases of these elements, in the same method. Most of those were relaxed by a learned potential and then loosely by DFT, which in a few left the potential's cell as it was.", "In our tests the cohesive energies of 22 transition metals missed by 0.4 eV per atom on average, and a compound carries its elements' errors in proportion.", "The states at the Fermi level are averaged over about 0.1 eV.", "A label such as Ti1 counts that element's sites, in the structure's order.", "The formation energy is relative to hcp Hf, ω-Ti (lower in r²SCAN than its usual form) and antiferromagnetic δ-Mn (lower in r²SCAN than its usual form).", "Our list of phases has no other structure of this formula, so none was compared."], "values": {"formation_energy_eV_per_atom": -0.046, "energy_above_hull_meV_per_atom": 18, "cohesive_energy_eV_per_atom": 4.59, "band_gap_eV": 0.0, "states_at_fermi_level_per_eV_per_atom": 0.86, "unenhanced_sommerfeld_coefficient_mJ_per_K2_per_mol_of_atoms": 2.02, "density_g_per_cm3": 6.64, "volume_Å3_per_atom": 15.98, "magnetic_order": "none", "formation_energy_with_spin_orbit_eV_per_atom": -0.049, "band_gap_with_spin_orbit_eV": 0.0, "states_at_fermi_level_with_spin_orbit_per_eV_per_atom": 0.85, "dimensions_of_bonding": 3, "is_polar": false, "nearest_neighbours_Å": {"Ti–Mn": 2.5, "Hf–Mn": 2.77}, "neighbours": {"Hf": "4 Mn at 2.77 Å, 8 Ti (2 at 2.99 and 6 at 3.06 Å) and 2 Hf at 3.06 Å", "Ti1": "2 Mn at 2.51 Å (75° apart), 9 Ti at 2.82 to 3.06 Å and 1 Hf at 3.06 Å", "Ti2": "2 Mn at 2.50 Å (76° apart), 7 Ti at 2.82 to 3.06 Å and 3 Hf (1 at 2.99 and 2 at 3.06 Å)", "Ti3": "2 Mn at 2.56 Å (74° apart) and 11 Ti (10 at 2.82 to 3.06 and 1 at 3.47 Å) [1 more Mn at 3.33 Å]", "Mn": "6 Ti (2 at 2.50, 2 at 2.51 and 2 at 2.56 Å), 2 Hf at 2.77 Å and 2 Mn at 3.06 Å"}, "lowest_mixture_of_other_formulas": [{"formula": "Ti", "share_of_atoms": 0.667}, {"formula": "HfMn2", "space_group": "P6_3/mmc", "share_of_atoms": 0.333, "formation_energy_eV_per_atom": -0.192, "structure_is_from": "the Materials Project"}], "energy_above_that_mixture_meV_per_atom": 18}, "structure": {"cell": {"a": 10.237, "b": 3.063, "c": 9.7, "beta": 108.93}, "sites": [["Hf", "2a", 0, 0, 0], ["Ti", "4i", 0.0209, 0, 0.3224], ["Ti", "4i", 0.3079, 0, 0.1288], ["Ti", "4i", 0.3212, 0, 0.4249], ["Mn", "4i", 0.3333, 0, 0.7723]], "relaxed_in": "r²SCAN", "before_relaxation": {"source": "a calculated one from the Alexandria database", "space_group": "C2/m", "cell": {"a": 10.249, "b": 3.069, "c": 9.692, "beta": 108.72}, "sites": [["Hf", "2a", 0, 0, 0], ["Ti", "4i", 0.0199, 0, 0.3246], ["Ti", "4i", 0.3088, 0, 0.1285], ["Ti", "4i", 0.3211, 0, 0.4254], ["Mn", "4i", 0.3334, 0, 0.772]]}}, "notes_on_the_results": {"notes": ["The relaxed crystal is itself among the listed phases, one from Alexandria.", "No lower state came from starting with parallel or opposed spins."]}, "run_times": {"relaxation_and_ground_state": ["The learned potential PET-OMat, first guess at the structure, which DFT may not use (9 atoms): 8 s on 4 vCPUs (AMD EPYC).", "r²SCAN single point, 17 runs: from 10 s (9 atoms, 320 k-points, light settings) to 2.9 min (18 atoms, 160 k-points, spin-polarised, light settings) on 4 vCPUs, summing to 18 min.", "r²SCAN single point, 11 runs (spin-polarised, light settings): from 12 s (9 atoms, 320 k-points) to 62 s (18 atoms, 144 k-points) on 16 vCPUs (AMD EPYC), summing to 5.7 min.", "r²SCAN single point, 3 runs (18 atoms, spin-polarised, light settings): from 4 s (192 k-points) to 4 s (144 k-points) on one H100 GPU, summing to 12 s.", "r²SCAN relaxation (9 atoms, 288 k-points, 6 steps): 15 s on 16 vCPUs (AMD EPYC).", "r²SCAN single point with band energies (9 atoms, 320 k-points, bands at 486 k-points): 25 s on 16 vCPUs (AMD EPYC).", "r²SCAN single point with density of states (9 atoms, 144 k-points, 1,152-point k-mesh for the density of states): 31 s on 4 vCPUs (Intel Xeon Platinum 8488C).", "r²SCAN+SOC single point with density of states (9 atoms, 144 k-points, 1,152-point k-mesh for the density of states): 5 s on one H100 GPU.", "Together these used 2.9 vCPU-hours and 17 s of an H100."]}}